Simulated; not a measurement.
{"formula": "Ir3In2S2", "space_group": "R-3m", "property": "Bader charges", "method": {"name": "r²SCAN, with Bader's analysis of the density", "program": "our DFT code", "known_error": "In our tests on over 100 crystals, our DFT code's and VASP's mean charges of an element differed by 0.01 e in the median, and by about 0.3 e at most, in perchlorates, where our DFT code's match a calculation with all the electrons."}, "notes": ["A Bader charge is not an oxidation state: in a salt it's usually smaller, and in an alloy it also counts how the atoms share the space.", "Our own script averages the atoms' charges, and gives any maximum of the density on a bond between two like atoms of a non-metal or metalloid to those atoms.", "Electrons between the atoms, as in an electride, count as an atom's unless the density has a maximum there.", "The values leave out spin–orbit coupling."], "values": {"mean_charges_e": {"Ir": -0.3, "In": 1.0, "S": -0.55}, "mean_basin_volumes_Å3": {"Ir": 18.6, "In": 16.5, "S": 18.8}}, "structure": {"cell": {"a": 5.668, "c": 13.621}, "sites": [["Ir", "9d", 0.5, 0, 0.5], ["In", "3a", 0, 0, 0], ["In", "3b", 0, 0, 0.5], ["S", "6c", 0, 0, 0.2859]], "relaxed_in": "r²SCAN", "starting_structure": "a calculated one from the Alexandria database"}, "ground_state": {"method": "r²SCAN", "program": "our DFT code", "energy_above_hull_meV_per_atom": 3, "magnetic_order": "none"}, "run_times": {"this_property": ["Our DFT code, r²SCAN single point with Bader charges (7 atoms, 9×9×9 k-mesh): 15 s on 4 vCPUs (AMD EPYC)."]}}